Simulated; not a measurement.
{"formula": "Zn2ScAsO6", "space_group": "C2/c", "property": "relaxed structure and formation energy", "method": {"name": "r²SCAN", "program": "dft", "known_error": "On oxides and halides in our tests, it missed measured formation enthalpies by 0.07 eV per atom and volumes by 1% on average. Its competing phases and elements may have used one too. Put on one zero, their energies agreed within 0.13 meV per atom in nine of ten, but about one magnetic run in fifty ended in another state."}, "notes": ["A learned potential took the relaxation's first steps, and DFT finished it. No distortion of lower symmetry was looked for, except any that an order of spins or orbitals brings, so the crystal may be unstable against one.", "The hull is built from a list of measured and predicted phases of these elements, in the same method. Most of those were relaxed by a learned potential and then loosely by DFT, which in a few left the potential's cell as it was.", "In our tests the cohesive energies of 22 transition metals missed by 0.4 eV per atom on average, and a compound carries its elements' errors in proportion.", "A label such as O1 counts that element's sites, in the structure's order.", "Our list of phases has no other structure of this formula, so none was compared.", "The gap in r²SCAN is typically 20 to 30% too narrow, by our tests."], "values": {"formation_energy_eV_per_atom": -2.067, "energy_above_hull_meV_per_atom": 70, "cohesive_energy_eV_per_atom": 4.76, "band_gap_eV": 2.97, "gap_is_direct": true, "least_direct_gap_eV": 2.97, "density_g_per_cm3": 5.22, "volume_Å3_per_atom": 11.03, "magnetic_order": "none", "dimensions_of_bonding": 3, "is_polar": false, "nearest_neighbours_Å": {"As–O": 1.79, "Zn–O": 1.94, "Sc–O": 2.03}, "neighbours": {"Zn": "4 O at 1.94 to 1.98 Å [ZnO₄ tetrahedron, angles 101 to 117°]", "Sc": "6 O (2 at 2.03, 2 at 2.14 and 2 at 2.15 Å) [ScO₆ octahedron, angles 73 to 104°]", "As": "6 O (2 at 1.79, 2 at 1.81 and 2 at 1.98 Å) [AsO₆ octahedron, uneven bonds, angles 80 to 99°]", "O1": "1 As at 1.81 Å, 1 Zn at 1.94 Å and 1 Sc at 2.03 Å", "O2": "1 As at 1.98 Å, 1 Zn at 1.98 Å and 2 Sc at 2.14 and 2.15 Å", "O3": "1 As at 1.79 Å and 2 Zn at 1.96 and 1.97 Å"}, "shortest_distances_of_other_pairs_Å": {"Sc–Sc": 3.12, "Zn–Zn": 3.14, "Zn–Sc": 3.26}, "lowest_mixture_of_other_formulas": [{"formula": "ScAsO4", "space_group": "I4_1/amd", "share_of_atoms": 0.6, "formation_energy_eV_per_atom": -2.471, "structure_is_from": "the Materials Project"}, {"formula": "ZnO", "space_group": "P6_3mc", "share_of_atoms": 0.4, "formation_energy_eV_per_atom": -1.636, "structure_is_from": "the Materials Project"}], "energy_above_that_mixture_meV_per_atom": 70}, "structure": {"cell": {"a": 9.405, "b": 8.926, "c": 5.298, "beta": 97.2}, "sites": [["Zn", "8f", 0.1794, 0.0943, 0.295], ["Sc", "4e", 0, 0.4072, 0.25], ["As", "4e", 0, 0.7702, 0.25], ["O", "8f", 0.1019, 0.2495, 0.0615], ["O", "8f", 0.1092, 0.3991, 0.6298], ["O", "8f", 0.1235, 0.0995, 0.6406]], "relaxed_in": "r²SCAN", "before_relaxation": {"source": "a calculated one from the Alexandria database", "space_group": "C2/c", "cell": {"a": 9.555, "b": 9.058, "c": 5.371, "beta": 97.37}, "sites": [["Zn", "8f", 0.1793, 0.0944, 0.2955], ["Sc", "4e", 0, 0.4077, 0.25], ["As", "4e", 0, 0.7698, 0.25], ["O", "8f", 0.1016, 0.2509, 0.0638], ["O", "8f", 0.1088, 0.4002, 0.6295], ["O", "8f", 0.1241, 0.0997, 0.6412]]}}, "notes_on_the_results": {"notes": ["Through its 4 O, Zn shares corners with 2 Zn (Zn–O–Zn 106°), 3 Sc and 4 As. Through its 6 O, Sc shares edges with 2 Sc and 3 As, and corners with 6 Zn. Through its 6 O, As shares edges with 3 Sc, and corners with 8 Zn.", "The formation energy is relative to hcp Zn, hcp Sc (ferromagnetic in r²SCAN, unlike the real metal; the moments lower that metal by about 40 meV per Sc atom), black As (not its usual form) and O₂ molecules.", "No moments survive from a start with parallel spins.", "The band gap is direct, at Γ."]}, "run_times": {"relaxation_and_ground_state": ["The learned potential PET-MAD, first guess at the structure, which DFT may not use (20 atoms): 17 s on 4 vCPUs (AMD EPYC).", "r²SCAN single point (20 atoms, 48 k-points, spin-polarised): 17 s on 4 vCPUs (AMD EPYC).", "r²SCAN single point (20 atoms, 180 k-points): 9 s on 16 vCPUs (AMD EPYC).", "r²SCAN relaxation (20 atoms, 48 k-points, 4 steps): 9 s on 16 vCPUs (AMD EPYC).", "r²SCAN single point with band energies (20 atoms, 48 k-points, bands at 79 k-points): 13 s on 16 vCPUs (AMD EPYC).", "r²SCAN single point with band energies (20 atoms, 48 k-points, bands at 23 k-points): 11 s on 4 vCPUs (AMD EPYC).", "Together these used 11 vCPU-minutes."]}}